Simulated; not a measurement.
{"subject": "Diffusion of Ga along the coincidence interface of Cu(111) with bcc Ta(110)", "series": ["Solutes and the host's own atoms diffusing along the coincidence interface of Cu(111) with bcc Ta(110), in which the moving element changes", "Diffusion of Ga along interfaces of Cu (fcc), in which the liner or cap changes"], "method": "Plane-wave PAW r²SCAN, at a cutoff of 450 eV, with no spin–orbit coupling, zero-point energy, tunnelling or entropy. The periodic cell has 138 sites and one defect, 8.8 Å from its images. Its size is fixed, as are the atoms at its second interface, 14.7 Å away through the Cu and 9.3 Å on the other side. The perfect crystal's cell has 108 sites, and meshes that are about as dense. A learned potential proposed the defect's forms and the hops between them, some of several atoms at once, from 4.5 Å into the Cu, where heights are negative, to 1.0 Å beyond the interface. The guest wasn't tried on the sites of the Ta or inside that, where it may lie lower. An optimiser of ours then relaxed on r²SCAN's forces the forms that might be lowest, and the forms and saddles of the lowest routes, aiming at 0.03 eV/Å, on 5 k-points and with a Gaussian smearing of 0.25 eV. Those runs had no spin. It passed by those of the host's hops that the potential, corrected by the case's DFT results, put about 0.3 eV or more under their route's top. Hops in which atoms pass from site to site in a ring round the cell were left out. Each relaxed hop was traced from end to end, in steps that move no atom by more than about 1 Å, so a short one may have no points but its ends and its top. No frequencies were calculated. Each energy is a single point on 31 k-points, with a search for lower electronic states, extrapolated from a smearing of 0.15 eV. There the program solves a few k-points and interpolates to the rest, and the search's trials take a coarser mesh. The other methods are such single points on r²SCAN's deciding structures, on 31 k-points, scaled to their own volume of Cu: PBEsol (360 eV, lengths × 0.9964) and RPBE (360 eV, lengths × 1.0269). Lengths, charges and moments are r²SCAN's. A route is a chain of hops that carries Ga on without end, at least partly along the named direction, and its migration barrier is its highest point over that defect's lowest form. A guest and its vacancy or extra atom travel together, within about half the cell's width, so routes on which they part are left out. Each activation energy counts from the lowest state in its own cell, so where the interface binds the mover it can have a higher one than the crystal and still carry more. An activation energy adds the cost of forming that defect from the lowest state of Ga in the same cell, with the host's atoms taken from or given to the perfect crystal.", "known_errors": "In random cases without a gap, a second search, twice as hard and on another potential, changed the easiest direction's value by 0.03 eV on average (2% of the mean value), and by over 0.1 eV in 4 of 32, and the other direction's by 0.02 eV on average (1% of the mean value), and by over 0.1 eV in 3 of 32. In tests, mostly of metals' grain boundaries, a new search in a cell of about twice the area changed the easiest direction's value by 0.15 eV on average (8% of the mean value), and by over 0.1 eV in 7 of 12, and the other direction's by 0.13 eV on average (6% of the mean value), and by over 0.1 eV in 3 of 11. One ordered boundary or interface at 0 K isn't a real one, which is more disordered and has many routes.", "lab_check": "This sort missed its lab check, of activation energies along wires' interfaces. Differences between liners or caps were off by 0.39 eV, or 128% of their measured size. Real liners and caps are often amorphous, and ours are crystals.", "clean_interface": {"method": "r²SCAN", "surface_cells_of_wire_and_partner": [14, 10], "angle_between_their_shortest_lattice_vectors_deg": 10.2, "wire_strain_percent": 0, "partner_principal_strains_percent": [3.1, -2.7], "wire_thickness_A": 14.7, "partner_thickness_A": 9.2, "wire_atoms_in_a_full_layer": 14, "wire_atoms_added_at_the_interface": 0, "wires_outer_layers": [{"atoms": 14, "spacing_from_the_partners_first_layer_A": 2.31}], "pairs_across_the_interface": {"Cu-Ta": {"shortest_A": 2.53, "within_3.62_A": {"pairs_per_nm2": 58.1, "mean_A": 2.99}}}, "work_of_separation_J_m2": 3.49, "work_of_parting_one_layer_within_the_wire_J_m2": 3.08, "found_by": "learned potentials' searches over translations and the number of the wire's atoms, with the lowest forms relaxed in r²SCAN. The orientation and termination were chosen, and the interface was kept sharp."}, "doubts": ["Some of these results are doubtful; see the notes after them."], "in_the_perfect_crystal": [{"defect": "Ga on a site", "searched": {"PET-MAD": {"starts": 5, "forms": 1}, "r²SCAN": {"forms": 1}}, "forms": [{"form": "A", "Ga": {"neighbours_A": {"Cu": [2.55, 2.55, 2.55, 2.55, 2.55, 2.55, 2.55, 2.55, 2.55, 2.55, 2.55, 2.55]}, "next_atom_beyond_those_A": 3.59, "Voronoi_volume_A3": 11.7, "from_the_nearest_Cu_site_A": 0.0, "Bader_charge_e": 0.27}, "over_the_lowest_form_eV": {"r²SCAN": 0.0}}], "lowest_form_over_the_lowest_state_of_Ga_here_eV": {"r²SCAN": 0.0, "PBEsol": 0.0, "RPBE": 0.0}}, {"defect": "Ga in place of Cu, with one Cu vacancy", "searched": {"PET-MAD": {"starts": 20, "forms": 8, "paths": 22}, "r²SCAN": {"forms": 4, "paths": 2, "further_tops_looked_at": 4}}, "forms": [{"form": "A", "Ga": {"neighbours_A": {"Cu": [2.5, 2.5, 2.5, 2.5, 2.54, 2.54, 2.58, 2.58, 2.58, 2.58, 2.61]}, "next_atom_beyond_those_A": 3.5, "Voronoi_volume_A3": 12.6, "from_the_nearest_Cu_site_A": 0.08, "Bader_charge_e": 0.27}, "emptiest_Cu_site_before_it_was_emptied": {"neighbours_A": {"Cu": [2.53, 2.53, 2.53, 2.53, 2.53, 2.53, 2.53, 2.53, 2.53, 2.53, 2.53, 2.53]}, "next_atom_beyond_those_A": 3.58, "Voronoi_volume_A3": 11.4}, "nearest_atom_to_that_site_now_A": 2.45, "Ga_to_that_A": 2.45, "over_the_lowest_form_eV": {"r²SCAN": 0.0}}, {"form": "B", "Ga": {"neighbours_A": {"Cu": [2.54, 2.55, 2.55, 2.55, 2.55, 2.55, 2.55, 2.55, 2.55, 2.55, 2.56, 2.56]}, "next_atom_beyond_those_A": 3.57, "Voronoi_volume_A3": 11.7, "from_the_nearest_Cu_site_A": 0.02, "Bader_charge_e": 0.27}, "emptiest_Cu_site_before_it_was_emptied": {"neighbours_A": {"Cu": [2.53, 2.53, 2.53, 2.53, 2.53, 2.53, 2.53, 2.53, 2.53, 2.53, 2.53, 2.53]}, "next_atom_beyond_those_A": 3.58, "Voronoi_volume_A3": 11.4}, "nearest_atom_to_that_site_now_A": 2.48, "Ga_to_that_A": 4.37, "over_the_lowest_form_eV": {"r²SCAN": 0.13}}], "lowest_form_over_the_lowest_state_of_Ga_here_eV": {"r²SCAN": 1.04, "PBEsol": 1.13, "RPBE": 0.9}, "main_hops": [{"hop": 1, "between_forms": ["A", "A"], "atoms_that_move_A": [["Ga", 2.37]], "Ga_at_the_top": {"neighbours_A": {"Cu": [2.34, 2.34, 2.34, 2.34, 2.74, 2.74, 2.75, 2.75]}, "next_atom_beyond_those_A": 3.32, "Voronoi_volume_A3": 14.6, "Bader_charge_e": 0.36}, "top_over_its_two_ends_eV": {"r²SCAN": [0.57, 0.57]}, "top_over_the_lowest_form_eV": {"r²SCAN": 0.57}}, {"hop": 2, "between_forms": ["A", "B"], "atoms_that_move_A": [["Cu", 2.46]], "Cu_at_the_top": {"neighbours_A": {"Cu": [2.33, 2.34, 2.34, 2.34, 2.71, 2.72, 2.72, 2.74]}, "next_atom_beyond_those_A": 3.26, "Voronoi_volume_A3": 14.4, "Bader_charge_e": 0.08}, "top_over_its_two_ends_eV": {"r²SCAN": [0.83, 0.71]}, "top_over_the_lowest_form_eV": {"r²SCAN": 0.83}}], "lowest_route_in_any_direction": {"hops_in_a_repeat": 7, "repeat_A": 2.53, "highest_hop": 2, "migration_barrier_eV": {"r²SCAN": 0.83, "PBEsol": 0.84, "RPBE": 0.71}}}, {"defect": "Ga as an interstitial, or on a site beside an interstitial Cu atom", "not_calculated": "The learned potential put this defect's forms, and any routes that it found, over 1 eV above another's."}], "at_the_interface": [{"defect": "Ga on a site", "searched": {"PET-MAD": {"starts": 44, "forms": 28}, "r²SCAN": {"forms": 9}}, "forms": [{"form": "A", "Ga": {"height_A": -1.06, "neighbours_A": {"Cu": [2.49, 2.49, 2.5, 2.52, 2.52, 2.6, 2.66, 2.75, 2.83], "Ta": [2.74, 2.87, 3.03]}, "next_atom_beyond_those_A": 3.55, "Voronoi_volume_A3": 13.2, "from_the_nearest_Cu_site_A": 0.05, "Bader_charge_e": -0.04}, "over_the_lowest_form_eV": {"r²SCAN": 0.0}}, {"form": "B", "Ga": {"height_A": -1.04, "neighbours_A": {"Cu": [2.49, 2.51, 2.52, 2.52, 2.6, 2.63, 2.69, 2.72, 2.85], "Ta": [2.69, 2.98, 3.06]}, "next_atom_beyond_those_A": 3.27, "Voronoi_volume_A3": 13.5, "from_the_nearest_Cu_site_A": 0.04, "Bader_charge_e": -0.05}, "over_the_lowest_form_eV": {"r²SCAN": 0.01}}, {"form": "C", "Ga": {"height_A": -1.11, "neighbours_A": {"Cu": [2.43, 2.48, 2.5, 2.54, 2.54, 2.56, 2.61, 2.72, 2.74], "Ta": [2.75, 2.83, 3.09]}, "next_atom_beyond_those_A": 3.58, "Voronoi_volume_A3": 13.0, "from_the_nearest_Cu_site_A": 0.08, "Bader_charge_e": -0.03}, "over_the_lowest_form_eV": {"r²SCAN": 0.04}}], "lowest_form_over_the_lowest_state_of_Ga_here_eV": {"r²SCAN": 0.0, "PBEsol": 0.0, "RPBE": 0.0}}, {"defect": "Ga in place of Cu, with one Cu vacancy", "searched": {"PET-MAD": {"starts": 292, "forms": 234, "paths": 398}, "r²SCAN": {"forms": 21, "paths": 10, "further_tops_looked_at": 11}}, "forms": [{"form": "A", "Ga": {"height_A": -1.05, "neighbours_A": {"Cu": [2.46, 2.51, 2.51, 2.52, 2.55, 2.63, 2.72, 2.82], "Ta": [2.68, 2.96, 3.08]}, "next_atom_beyond_those_A": 3.16, "Voronoi_volume_A3": 13.8, "from_the_nearest_Cu_site_A": 0.11, "Bader_charge_e": -0.08}, "emptiest_Cu_site_before_it_was_emptied": {"height_A": -1.41, "neighbours_A": {"Cu": [2.41, 2.42, 2.43, 2.45, 2.46, 2.49, 2.5, 2.53, 2.62], "Ta": [2.53]}, "next_atom_beyond_those_A": 3.44, "Voronoi_volume_A3": 11.8}, "nearest_atom_to_that_site_now_A": 2.26, "Ga_to_that_A": 2.68, "over_the_lowest_form_eV": {"r²SCAN": 0.0}}, {"form": "B", "Ga": {"height_A": -1.06, "neighbours_A": {"Cu": [2.44, 2.51, 2.53, 2.54, 2.54, 2.61, 2.72, 2.78], "Ta": [2.67, 2.99, 3.07]}, "next_atom_beyond_those_A": 3.2, "Voronoi_volume_A3": 13.9, "from_the_nearest_Cu_site_A": 0.24, "Bader_charge_e": -0.07}, "emptiest_Cu_site_before_it_was_emptied": {"height_A": -1.41, "neighbours_A": {"Cu": [2.42, 2.44, 2.44, 2.45, 2.47, 2.48, 2.49, 2.5, 2.63], "Ta": [2.54]}, "next_atom_beyond_those_A": 3.35, "Voronoi_volume_A3": 11.9}, "nearest_atom_to_that_site_now_A": 2.13, "Ga_to_that_A": 2.29, "over_the_lowest_form_eV": {"r²SCAN": 0.02}}, {"form": "C", "Ga": {"height_A": -1.16, "neighbours_A": {"Cu": [2.41, 2.47, 2.49, 2.53, 2.56, 2.77, 2.79, 2.82], "Ta": [2.74, 2.9, 2.98]}, "next_atom_beyond_those_A": 3.24, "Voronoi_volume_A3": 14.3, "from_the_nearest_Cu_site_A": 0.23, "Bader_charge_e": -0.07}, "emptiest_Cu_site_before_it_was_emptied": {"height_A": -1.41, "neighbours_A": {"Cu": [2.41, 2.42, 2.43, 2.45, 2.46, 2.49, 2.5, 2.53, 2.62], "Ta": [2.53]}, "next_atom_beyond_those_A": 3.44, "Voronoi_volume_A3": 11.8}, "nearest_atom_to_that_site_now_A": 2.25, "Ga_to_that_A": 2.26, "over_the_lowest_form_eV": {"r²SCAN": 0.02}}, {"form": "D", "Ga": {"height_A": -1.09, "neighbours_A": {"Cu": [2.44, 2.51, 2.52, 2.53, 2.62, 2.63, 2.65, 2.83], "Ta": [2.67, 3.01, 3.07]}, "next_atom_beyond_those_A": 3.24, "Voronoi_volume_A3": 14.1, "from_the_nearest_Cu_site_A": 0.19, "Bader_charge_e": -0.06}, "emptiest_Cu_site_before_it_was_emptied": {"height_A": -1.41, "neighbours_A": {"Cu": [2.41, 2.42, 2.43, 2.45, 2.46, 2.49, 2.5, 2.53, 2.62], "Ta": [2.53]}, "next_atom_beyond_those_A": 3.44, "Voronoi_volume_A3": 11.8}, "nearest_atom_to_that_site_now_A": 2.25, "Ga_to_that_A": 2.32, "over_the_lowest_form_eV": {"r²SCAN": 0.03}}, {"form": "E", "Ga": {"height_A": -1.19, "neighbours_A": {"Cu": [2.4, 2.42, 2.5, 2.52, 2.61, 2.65, 2.7, 2.88], "Ta": [2.72, 2.82]}, "next_atom_beyond_those_A": 3.13, "Voronoi_volume_A3": 14.0, "from_the_nearest_Cu_site_A": 0.22, "Bader_charge_e": -0.05}, "emptiest_Cu_site_before_it_was_emptied": {"height_A": -1.41, "neighbours_A": {"Cu": [2.41, 2.42, 2.43, 2.45, 2.46, 2.49, 2.5, 2.53, 2.62], "Ta": [2.53]}, "next_atom_beyond_those_A": 3.44, "Voronoi_volume_A3": 11.8}, "nearest_atom_to_that_site_now_A": 2.22, "Ga_to_that_A": 2.22, "over_the_lowest_form_eV": {"r²SCAN": 0.05}}], "main_hops": [{"hop": 1, "between_forms": ["E", "D"], "atoms_that_move_A": [["Cu", 2.54], ["Ga", 2.47]], "Ga_at_the_top": {"height_A": -1.29, "neighbours_A": {"Cu": [2.32, 2.35, 2.39, 2.55, 2.66, 2.9], "Ta": [2.62]}, "next_atom_beyond_those_A": 2.98, "Voronoi_volume_A3": 14.8, "Bader_charge_e": 0.03}, "top": "A saddle that converged only to 0.25 eV/Å.", "top_over_its_two_ends_eV": {"r²SCAN": [1.11, 1.12]}, "top_over_the_lowest_form_eV": {"r²SCAN": 1.15}}], "lowest_route_along_[-101]": {"hops_in_a_repeat": 12, "repeat_A": {"[-101]": 7.58, "[1-21]": 4.38}, "highest_hop": 1, "migration_barrier_eV": {"r²SCAN": 1.15, "PBEsol": 1.08, "RPBE": 0.88}}, "lowest_route_along_[1-21]": {"hops_in_a_repeat": 12, "repeat_A": {"[-101]": 7.58, "[1-21]": 4.38}, "highest_hop": 1, "migration_barrier_eV": {"r²SCAN": 1.15, "PBEsol": 1.08, "RPBE": 0.88}}}, {"defect": "Ga as an interstitial, or on a site beside an interstitial Cu atom", "not_calculated": "The learned potential put this defect's forms, and any routes that it found, over 1 eV above another's."}], "result": {"in the perfect crystal": {"carried_in_r²SCAN_by": "Ga in place of Cu, with one Cu vacancy", "activation_energy_eV": {"r²SCAN": 1.87, "PBEsol": 1.97, "RPBE": 1.61}}, "along [-101]": {"carried_in_r²SCAN_by": "Ga in place of Cu, with one Cu vacancy", "activation_energy_eV": {"r²SCAN": 1.54, "PBEsol": 1.56, "RPBE": 1.35}}, "along [1-21]": {"carried_in_r²SCAN_by": "Ga in place of Cu, with one Cu vacancy", "activation_energy_eV": {"r²SCAN": 1.54, "PBEsol": 1.56, "RPBE": 1.35}}, "segregation_energy_eV_negative_if_bound": {"r²SCAN": -0.19, "PBEsol": -0.13, "RPBE": -0.18}, "easiest_top_over_the_lowest_state_in_the_perfect_crystal_eV": {"r²SCAN": 1.36, "PBEsol": 1.42, "RPBE": 1.18}, "easiest_direction_less_the_perfect_crystal_eV": {"r²SCAN": -0.33, "PBEsol": -0.41, "RPBE": -0.26}, "agreement": "The methods agree on the sign. In r²SCAN, PBEsol and RPBE the activation energy is lower along the interface. They span 0.15 eV, or 37% of the largest.", "with_the_segregation_energy_counted": {"about": "That difference plus the segregation energy is the change in the activation energy of the flux of Ga, while it's dilute and in equilibrium with the perfect crystal. A strongly bound one soon fills its sites, and then gains less.", "easiest_direction_less_the_perfect_crystal_eV": {"r²SCAN": -0.52, "PBEsol": -0.55, "RPBE": -0.44}, "agreement": "The methods agree on the sign. In r²SCAN, PBEsol and RPBE that flux has a lower activation energy along the interface. They span 0.11 eV, or 20% of the largest."}, "log10_rates": {"about": "The common logarithm of (kT/h) exp(−E/kT), per second, with that activation energy as E. The prefactor is assumed, and entropies and correlation are left out, so it may be off by a few powers of ten.", "at_100_C": {"easiest direction": {"r²SCAN": -7.9, "PBEsol": -8.2, "RPBE": -5.3, "spread": 2.9}, "perfect crystal": {"r²SCAN": -12.4, "PBEsol": -13.7, "RPBE": -8.9, "spread": 4.8}}, "at_400_C": {"easiest direction": {"r²SCAN": 1.6, "PBEsol": 1.5, "RPBE": 3.0, "spread": 1.5}, "perfect crystal": {"r²SCAN": -0.9, "PBEsol": -1.6, "RPBE": 1.1, "spread": 2.7}}}}, "structures": {"of": "Ga in place of Cu, with one Cu vacancy, at the interface, relaxed in r²SCAN", "cell_A": [[7.5846, 4.379, 0.0], [-2.5282, 8.7579, 0.0], [0.9129, 1.7468, 23.9855]], "interface_at_z_A": 11.99, "symbols": "Ta Ta Ta Ta Ta Ta Ta Ta Ta Ta Cu Cu Cu Cu Cu Cu Cu Cu Cu Cu Cu Cu Cu Cu Ta Ta Ta Ta Ta Ta Ta Ta Ta Ta Ta Ta Ta Ta Ta Ta Ta Ta Ta Ta Ta Ta Ta Ta Ta Ta Ta Ta Ta Ta Cu Cu Cu Cu Cu Cu Cu Cu Cu Cu Cu Cu Cu Cu Cu Cu Cu Cu Cu Cu Cu Cu Cu Cu Cu Cu Cu Cu Cu Cu Cu Cu Cu Cu Cu Cu Cu Cu Cu Cu Cu Cu Cu Cu Cu Cu Cu Cu Cu Cu Cu Cu Cu Cu Cu Cu Cu Cu Cu Cu Cu Cu Cu Cu Cu Cu Cu Cu Cu Cu Cu Cu Cu Cu Cu Cu Cu Cu Cu Cu Cu Cu Ga", "lowest_form_A": [[3.62, 4.77, 20.0], [0.04, 10.9, 20.0], [2.33, 9.19, 20.1], [1.36, 6.51, 20.11], [0.34, 3.87, 20.05], [6.9, 5.65, 20.02], [3.34, 11.82, 20.03], [-0.98, 8.27, 20.04], [5.62, 10.02, 20.08], [4.63, 7.39, 20.05], [4.9, 8.84, 22.41], [6.29, 11.15, 22.4], [5.03, 13.2, 22.3], [6.22, 6.82, 22.32], [1.11, 6.77, 22.62], [0.08, 9.01, 22.3], [1.11, 2.26, 22.24], [7.39, 9.02, 22.46], [2.48, 8.84, 22.6], [1.38, 11.19, 22.22], [2.27, 4.45, 22.22], [3.82, 10.99, 22.42], [5.09, 4.63, 22.24], [3.55, 6.62, 22.31], [6.24, 7.9, 13.15], [5.24, 5.28, 13.09], [4.98, 12.25, 13.11], [3.99, 9.64, 13.21], [2.96, 6.98, 13.18], [1.89, 4.37, 13.15], [0.94, 1.74, 13.08], [1.66, 11.38, 12.88], [0.72, 8.72, 13.15], [-0.34, 6.12, 13.17], [0.3, 3.92, 15.44], [6.89, 5.67, 15.4], [-0.96, 8.3, 15.42], [5.61, 10.06, 15.47], [4.6, 7.42, 15.46], [3.59, 4.78, 15.39], [0.08, 10.92, 15.34], [3.32, 11.81, 15.36], [2.34, 9.18, 15.45], [1.32, 6.55, 15.47], [1.96, 4.34, 17.73], [0.95, 1.71, 17.71], [0.7, 8.72, 17.76], [-0.32, 6.09, 17.79], [6.25, 7.84, 17.76], [5.24, 5.22, 17.71], [1.7, 11.35, 17.7], [4.99, 12.23, 17.74], [3.97, 9.61, 17.78], [2.96, 6.98, 17.79], [5.33, 6.41, 0.51], [-1.0, 4.23, 0.6], [5.37, 10.83, 0.46], [6.61, 4.23, 0.4], [1.54, 4.2, 0.51], [0.27, 6.45, 0.61], [-0.95, 8.66, 0.38], [0.27, 2.03, 0.42], [2.82, 6.37, 0.56], [1.56, 8.64, 0.52], [2.83, 2.08, 0.35], [4.1, 8.59, 0.52], [2.83, 10.8, 0.42], [4.08, 4.24, 0.41], [6.64, 5.68, 2.52], [0.31, 3.48, 2.58], [-0.98, 5.68, 2.62], [5.38, 12.27, 2.5], [2.85, 3.5, 2.52], [1.56, 5.67, 2.6], [0.29, 7.9, 2.58], [1.59, 1.33, 2.48], [4.1, 5.67, 2.57], [2.82, 7.87, 2.58], [1.57, 10.09, 2.53], [5.34, 7.86, 2.6], [4.09, 10.06, 2.53], [5.38, 3.5, 2.5], [1.56, 7.13, 4.66], [2.84, 9.32, 4.62], [4.12, 2.76, 4.6], [2.84, 4.94, 4.63], [5.35, 9.31, 4.66], [4.12, 11.51, 4.58], [5.38, 4.94, 4.59], [4.08, 7.12, 4.64], [-0.96, 7.13, 4.65], [0.34, 0.57, 4.57], [6.63, 7.13, 4.61], [0.32, 9.34, 4.62], [1.6, 2.76, 4.6], [0.3, 4.94, 4.66], [2.83, 6.39, 6.73], [4.1, 8.56, 6.74], [2.86, 10.75, 6.66], [4.13, 4.22, 6.66], [6.64, 8.58, 6.72], [5.37, 10.75, 6.72], [6.66, 4.2, 6.62], [5.37, 6.4, 6.66], [0.32, 6.39, 6.74], [-0.94, 8.58, 6.69], [0.33, 2.02, 6.64], [1.58, 8.58, 6.72], [2.87, 2.02, 6.69], [1.6, 4.2, 6.7], [4.14, 5.69, 8.74], [5.43, 7.85, 8.79], [4.11, 9.98, 8.81], [2.86, 12.19, 8.65], [0.37, 3.46, 8.75], [-0.92, 5.65, 8.82], [5.34, 12.19, 8.74], [6.66, 5.65, 8.65], [1.6, 5.63, 8.84], [0.32, 7.84, 8.79], [1.57, 1.3, 8.7], [2.84, 7.8, 8.85], [1.59, 10.05, 8.78], [2.92, 3.5, 8.76], [5.43, 4.8, 10.62], [6.77, 6.98, 10.78], [5.44, 9.38, 10.94], [1.8, 2.83, 10.83], [0.33, 4.79, 10.91], [-1.03, 7.18, 10.85], [5.33, 13.62, 10.77], [3.05, 5.0, 10.92], [1.43, 6.98, 10.98], [0.19, 9.4, 10.76], [4.32, 7.17, 10.95], [3.87, 11.37, 10.88], [2.63, 9.18, 10.95]], "top_of_the_easiest_route_A": [[3.62, 4.77, 20.0], [0.04, 10.9, 20.0], [2.33, 9.19, 20.1], [1.36, 6.51, 20.11], [0.34, 3.87, 20.05], [6.9, 5.65, 20.02], [3.34, 11.82, 20.03], [-0.98, 8.27, 20.04], [5.62, 10.02, 20.08], [4.63, 7.39, 20.05], [4.9, 8.84, 22.41], [6.29, 11.15, 22.4], [5.03, 13.2, 22.3], [6.22, 6.82, 22.32], [1.11, 6.77, 22.62], [0.08, 9.01, 22.3], [1.11, 2.26, 22.24], [7.39, 9.02, 22.46], [2.48, 8.84, 22.6], [1.38, 11.19, 22.22], [2.27, 4.45, 22.22], [3.82, 10.99, 22.42], [5.09, 4.63, 22.24], [3.55, 6.62, 22.31], [6.29, 8.1, 13.2], [5.39, 5.45, 13.09], [5.06, 12.38, 13.14], [4.0, 9.8, 13.18], [3.05, 7.18, 13.19], [1.95, 4.61, 13.18], [0.99, 1.92, 12.91], [1.76, 11.57, 13.07], [0.83, 8.92, 13.14], [-0.26, 6.31, 13.21], [0.35, 4.04, 15.45], [6.94, 5.8, 15.37], [-0.91, 8.43, 15.42], [5.66, 10.18, 15.48], [4.65, 7.55, 15.46], [3.65, 4.92, 15.39], [0.08, 11.06, 15.33], [3.37, 11.92, 15.41], [2.37, 9.32, 15.47], [1.37, 6.67, 15.5], [1.99, 4.4, 17.73], [0.98, 1.76, 17.69], [0.72, 8.77, 17.77], [-0.3, 6.16, 17.81], [6.28, 7.9, 17.76], [5.26, 5.27, 17.72], [1.71, 11.42, 17.71], [5.0, 12.27, 17.73], [4.0, 9.66, 17.8], [2.99, 7.03, 17.78], [5.28, 6.34, 0.51], [-1.06, 4.16, 0.59], [5.31, 10.76, 0.47], [6.55, 4.15, 0.4], [1.48, 4.11, 0.49], [0.21, 6.38, 0.6], [-1.01, 8.58, 0.39], [0.21, 1.95, 0.42], [2.77, 6.29, 0.54], [1.5, 8.57, 0.51], [2.77, 2.0, 0.35], [4.04, 8.52, 0.52], [2.77, 10.73, 0.42], [4.03, 4.16, 0.41], [6.54, 5.54, 2.53], [0.2, 3.34, 2.56], [-1.09, 5.55, 2.61], [5.26, 12.13, 2.53], [2.74, 3.35, 2.5], [1.45, 5.52, 2.57], [0.18, 7.75, 2.56], [1.48, 1.18, 2.48], [4.0, 5.52, 2.56], [2.71, 7.72, 2.56], [1.47, 9.94, 2.51], [5.24, 7.72, 2.6], [3.99, 9.93, 2.54], [5.27, 3.36, 2.5], [1.4, 6.9, 4.61], [2.68, 9.11, 4.61], [3.96, 2.55, 4.56], [2.68, 4.73, 4.6], [5.2, 9.11, 4.66], [3.96, 11.31, 4.6], [5.23, 4.74, 4.58], [3.93, 6.92, 4.63], [-1.11, 6.93, 4.65], [0.18, 0.37, 4.62], [6.48, 6.93, 4.64], [0.16, 9.11, 4.58], [1.42, 2.55, 4.59], [0.14, 4.73, 4.64], [2.61, 6.11, 6.69], [3.88, 8.31, 6.72], [2.64, 10.49, 6.66], [3.93, 3.94, 6.6], [6.43, 8.31, 6.73], [5.16, 10.5, 6.73], [6.45, 3.94, 6.66], [5.16, 6.14, 6.66], [0.1, 6.11, 6.74], [-1.14, 8.32, 6.71], [0.12, 1.77, 6.7], [1.37, 8.27, 6.65], [2.64, 1.72, 6.6], [1.37, 3.94, 6.67], [3.85, 5.32, 8.68], [5.14, 7.52, 8.77], [3.84, 9.71, 8.82], [2.61, 11.86, 8.69], [0.11, 3.15, 8.84], [-1.2, 5.31, 8.82], [5.11, 11.92, 8.76], [6.34, 5.35, 8.72], [1.34, 5.32, 8.84], [0.06, 7.47, 8.83], [1.32, 0.98, 8.76], [2.6, 7.49, 8.81], [1.31, 9.6, 8.65], [2.67, 3.08, 8.55], [4.84, 4.4, 10.76], [6.38, 6.73, 10.86], [5.06, 8.89, 10.88], [3.71, 11.15, 10.91], [-0.01, 4.57, 11.01], [-1.41, 6.72, 10.86], [4.91, 13.38, 10.77], [3.75, 2.04, 10.67], [1.31, 6.7, 11.04], [-0.26, 8.86, 10.84], [3.88, 6.64, 10.8], [2.56, 8.84, 10.96], [2.24, 3.83, 10.71]]}, "notes_on_the_results": {"doubts": ["For Ga in place of Cu, with one Cu vacancy, at the interface: in this narrow cell it can travel through its periodic image, by a closed row of displaced atoms or by leaving a part of itself behind, which is no lone defect's route. Such forms, and the hops whose proposed paths do so, were set aside. ", "For Ga in place of Cu, with one Cu vacancy, at the interface: at its highest point in either direction the two sides have sheared by 0.6 Å, which one defect couldn't do to a wide interface, so that barrier may depend on the cell's width."]}, "run_times": ["search for forms and paths on the learned potential PET-MAD, 23 runs (107 to 138 atoms): 2 to 2,228 s each on 8 vCPUs (AMD EPYC, Intel Xeon).", "search for forms and paths on the learned potential PET-MAD, 3 runs (137 to 139 atoms): 2,846 to 6,598 s each on 16 vCPUs (AMD EPYC, Intel Xeon).", "force constants on the learned potential PET-MAD, from which DFT's optimiser starts, 13 runs (137 to 138 atoms): 33 to 499 s each on 8 vCPUs (AMD EPYC, Intel Xeon).", "r²SCAN relaxations of forms, paths and saddles in the DFT code, 21 runs (137 to 138 atoms): 10 to 374 s each on one H100.", "r²SCAN single point, with a search for lower electronic states, in the DFT code, 14 runs (107 to 138 atoms): 34 to 68 s each on one H100.", "PBEsol stresses of the perfect crystal, for its lattice, in the DFT code (1 atoms): 4 s on 16 vCPUs (AMD EPYC).", "PBEsol single point, with a search for lower electronic states, in the DFT code, 5 runs (137 to 138 atoms): 27 to 32 s each on one H100.", "RPBE stresses of the perfect crystal, for its lattice, in the DFT code (1 atoms): 5 s on 16 vCPUs (AMD EPYC).", "RPBE single point, with a search for lower electronic states, in the DFT code, 5 runs (137 to 138 atoms): 29 to 43 s each on one H100.", "r²SCAN single point, with a search for lower electronic states, in the DFT code (138 atoms): 64 s on one H200.", "PBEsol single point, with a search for lower electronic states, in the DFT code (138 atoms): 25 s on one H200.", "RPBE single point, with a search for lower electronic states, in the DFT code (138 atoms): 27 s on one H200.", "r²SCAN relaxations of forms, paths and saddles in the DFT code, 7 runs (107 to 108 atoms): 175 to 398 s each on 8 vCPUs (AMD EPYC 9755).", "PBEsol single point, with a search for lower electronic states, in the DFT code, 4 runs (107 to 108 atoms): 311 to 682 s each on 8 vCPUs (AMD EPYC, AMD EPYC 9755).", "RPBE single point, with a search for lower electronic states, in the DFT code, 4 runs (107 to 108 atoms): 339 to 788 s each on 8 vCPUs (AMD EPYC, AMD EPYC 9755).", "r²SCAN single point, with a search for lower electronic states, in the DFT code (108 atoms): 371 s on 16 vCPUs (AMD EPYC)."]}